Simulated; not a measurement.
{"step": "SiO* → O* + Si*", "face": "NiAl(110)", "about": "Part of a survey of atoms and small clusters of C, B, Si and P, some with N or O, which a precursor or co-reactant might leave in the thermal atomic layer deposition of NiAl on itself. The slab was cut from the crystal at rev-vdW-DF2's lattice (a = 2.881 Å), and is 6.2 Å thick, with its lowest 50% of atoms held and Al and Ni outermost. In rev-vdW-DF2 it had the lowest surface energy of 8 endings of 5 low-index faces that aren't polar, each in its smallest cell, at chemical potentials midway between those of the film's equilibria with its two neighbouring solids. In rev-vdW-DF2's tests of this slab with Cl, CO and an adatom, a finer k-mesh than the energies' moved an energy of adsorption by up to 0.02 eV (1.2%), a wider cell (where the site was the same) by 0.01 eV (1.1%), and more held layers by 0.04 eV (2.9%), where the percentages are of those energies' mean size.", "method": "Plane-wave PAW DFT in our DFT code. rev-vdW-DF2 made the structures and vibrations, from starts that learned potentials proposed, and r²SCAN+rVV10, optB88-vdW and RPBE are single points on those structures. optB88-vdW is close kin to rev-vdW-DF2, so their agreement shows little, and RPBE has no dispersion, so it binds large fragments too weakly. A star marks what is adsorbed. Each fragment is alone in its cell on a clean face, where a film that grows is crowded and rough. Energies are electronic, with no zero-point energy unless they say so. The slab is Al32Ni32, with its lowest 32 atoms held, in a cell of 0.94 nm² by 20 Å, with a dipole correction. Its k-mesh is 2×2 shifted for structures and 3×3 for energies, which are extrapolated from a Gaussian smearing of 0.2 eV. Each energy had a search for lower electronic states. rev-vdW-DF2's also tested for a magnet, and the other methods have spin only where it found one. Wavenumbers are with the slab held still, so by the reduced mass the stretch of a bond to one of its atoms is too low, by up to about half where that atom is much the lighter. Reactants and products are each at their lowest found, and apart, from runs that aren't among those timed here. Free molecules and solids were relaxed in rev-vdW-DF2 too, in cells and meshes of their own, and each method has one cutoff for them and the slab. Atoms count as bonded within 1.22 times the sum of their covalent radii plus 0.1 Å, and hollows of different stacking aren't told apart.", "search": "The learned potential PET-MAD began 18 scans and 40 guesses with the bonds half made, and refined the lowest, which it also tried at 24 other places. Another learned potential climbed from 32 copies of the lowest tops. DFT tried 3 of the lowest paths, and a lower one may exist. Moves between sites and conformers are taken to be faster than the step. One calculator jumped between all these structures, which is the likely cause of any warning on its trajectory's energy.", "known_errors": ["Against 15 barriers of small molecules on Ru, Rh, Ir and NiAl, derived from measurements (three are those of functionals that match molecular beams, one of them RPBE), the mean absolute error was 0.41 eV (46% of the mean size) in rev-vdW-DF2, 0.50 (55%) in r²SCAN+rVV10, 0.35 (39%) in optB88-vdW and 0.16 (18%) in RPBE. On average rev-vdW-DF2 put the 7 from the gas 0.56 eV (77%) too low, the 5 splittings on the surface 0.29 eV (31%) too low and the 3 recombinations 0.28 eV (22%) too high. In rev-vdW-DF2, 29 differences between them of over 0.2 eV (0.87 on average) were 58% off, and 86% had the right sign. So rev-vdW-DF2 missed our pass mark (0.2 eV and 25%, with differences under 50% off and 85% right in sign). RPBE met it. Trends between faces are barely tested. No measured case had a halogen, a precursor or a large ligand, or was on Mo or a silicide.", "No measured case had B, Si, P, a bare cluster or a C–C scission, and the error in an energy of formation grows with each atom.", "A random 162 steps were searched again on PET-MAD alone, about three times as hard and from another seed. In rev-vdW-DF2 its top was over 0.1 eV lower (about 14% of a typical barrier) in 24, and that much higher in 11. Only 10 of the lower ones were converged saddles that lead to the products, and those were at most 0.5 eV lower.", "As a test of the program alone, VASP made r²SCAN+rVV10 single points on the same structures for 1099 steps of smaller fragments without spin. Its barriers differed from our DFT code's by a mean 0.004 eV (0.6% of their mean size), and by at most 0.03."], "outcome": "The top is a saddle that was converged on DFT's forces, with a negative curvature along its mode. DFT relaxations from its two sides gave the structures before and after it. Those could stop at 0.05 eV/Å, so either may be a shelf and no true minimum.", "top_above_the_reactants_eV": {"rev-vdW-DF2": 0.55, "r²SCAN+rVV10": 0.58, "optB88-vdW": 0.51, "RPBE": 0.61, "range": "0.10 eV, 18% of their mean size (0.07 eV without RPBE)"}, "top_above_the_free_molecule_eV": {"rev-vdW-DF2": -1.69, "r²SCAN+rVV10": -2.04, "optB88-vdW": -1.68, "RPBE": -1.04, "range": "1.00 eV, 62% of their mean size (0.36 eV without RPBE)", "signs": "agree"}, "reaction_energy_eV": {"rev-vdW-DF2": 0.16, "r²SCAN+rVV10": 0.1, "optB88-vdW": 0.13, "RPBE": 0.24, "range": "0.14 eV, 89% of their mean size (0.06 eV without RPBE)", "signs": "agree"}, "rates": {"about": "By transition-state theory, at kT/h over the highest in free energy of the top and the two sides, with no tunnelling, diffusion or count of equivalent paths. Where two fragments meet, a constant is per site, and is to be multiplied by both coverages. The adsorbate's atoms vibrate harmonically on a rigid slab, with imaginary modes and those under 50 cm⁻¹ raised to that, which understates the entropy of what is loosely bound.", "°C": [200, 300, 400], "forward": {"rev-vdW-DF2_zero_point_change_to_the_top_eV": -0.02, "rev-vdW-DF2_prefactor_over_the_top_at_300_°C_per_s": "3.3e+12", "log10_rate_constant_per_s": {"rev-vdW-DF2": [6.8, 7.8, 8.5], "r²SCAN+rVV10": [6.5, 7.6, 8.3], "optB88-vdW": [7.3, 8.2, 8.9], "RPBE": [6.2, 7.4, 8.1], "range": [1.1, 0.8, 0.8], "range_without_RPBE": [0.8, 0.6, 0.6]}}, "backward": {"rev-vdW-DF2_zero_point_change_to_the_top_eV": -0.02, "rev-vdW-DF2_prefactor_over_the_top_at_300_°C_per_s": "9.8e+12", "log10_rate_constant_per_s": {"rev-vdW-DF2": [9.0, 9.8, 10.3], "r²SCAN+rVV10": [8.0, 8.9, 9.5], "optB88-vdW": [9.2, 9.9, 10.4], "RPBE": [9.3, 9.9, 10.4], "range": [1.3, 1.0, 0.9], "range_without_RPBE": [1.2, 1.0, 0.9]}}, "from_the_gas": {"about": "Of an ideal gas that is trapped at every collision, and then either leaves or takes this step, on 15 sites a nm².", "collisions_per_site_and_s_at_10_Pa": [12000.0, 11000.0, 10000.0], "log10_chance_per_collision": {"rev-vdW-DF2": [0.0, 0.0, 0.0], "r²SCAN+rVV10": [0.0, 0.0, 0.0], "optB88-vdW": [0.0, 0.0, 0.0], "RPBE": [0.0, 0.0, 0.0], "range": [0.0, 0.0, 0.0], "range_without_RPBE": [0.0, 0.0, 0.0]}}}, "in_rev-vdW-DF2": {"apart": {"SiO*": "O to 1 Al; Si to 2 Al and 2 Ni", "O*": "O to 2 Al and 1 Ni", "Si*": "Si to 2 Al and 2 Ni"}, "along_the_path": {"before": {"eV_against_the_top_on_the_structures_mesh": -0.54, "parting_O1–Si2_Å": 1.64, "bonded": "O to 1 Al; Si to 2 Al and 2 Ni"}, "top": {"eV_against_the_top_on_the_structures_mesh": 0.0, "parting_O1–Si2_Å": 2.88, "bonded": "O to 2 Al; Si to 2 Al and 2 Ni"}, "after": {"eV_against_the_top_on_the_structures_mesh": -0.26, "parting_O1–Si2_Å": 3.29, "bonded": "O to 2 Al and 1 Ni; Si to 2 Al and 2 Ni"}}, "at_the_top": {"bonds_to_the_slab_Å": {"O1–Al(s)": [1.79, 1.79], "Si2–Ni(s)": [2.22, 2.35], "Si2–Al(s)": [2.62, 2.9]}, "bader_charge_e": -1.45, "bader_charges_e": {"O1": -1.54, "Si2": 0.09}, "work_function_eV": {"clean": 4.89, "with_it": 4.99}, "d_band_centre_of_the_bonded_atoms_when_clean_eV": -1.53, "largest_move_of_a_slab_atom_Å": 0.24, "wavenumbers_cm-1": "158i 123 178 294 415 567", "structure_Å": "O1 0.00 0.00 1.02; Si2 -0.87 2.64 1.74; Al(s) 0.97 1.16 0.05; Al(s) -0.85 -1.24 0.06; Al(s) -2.57 3.57 -0.03; Ni(s) -1.71 1.29 0.02; Ni(s) 0.09 3.49 -0.07"}}, "notes": ["No barrier was sought between the gas and its adsorbed state."], "run_times": ["a search for a fragment's poses with the learned potential PET-MAD (66 atoms): 132 s on 16 vCPUs (Intel Xeon).", "a search for a step's saddles with the learned potential PET-MAD (66 atoms): 451 s on 16 vCPUs (AMD EPYC).", "rev-vdW-DF2 search for a saddle and its ends in our DFT code, with the learned potential PET-MAD choosing the steps (66 atoms): 1,654 s on 16 vCPUs (Intel Xeon).", "rev-vdW-DF2 relaxation of a slab in our DFT code (64 atoms): 23 s on 16 vCPUs (AMD EPYC).", "rev-vdW-DF2 single point on a slab in our DFT code, with a search for lower electronic states, 3 runs (64 to 66 atoms): 11 to 193 s each on 16 vCPUs (AMD EPYC, Intel Xeon).", "r²SCAN+rVV10 single point on a slab in our DFT code, with a search for lower electronic states, 2 runs (64 to 66 atoms): 55 to 150 s each on 16 vCPUs (AMD EPYC, Intel Xeon).", "optB88-vdW single point on a slab in our DFT code, with a search for lower electronic states, 2 runs (64 to 66 atoms): 19 to 21 s each on 16 vCPUs (AMD EPYC).", "RPBE single point on a slab in our DFT code, with a search for lower electronic states, 2 runs (64 to 66 atoms): 16 to 20 s each on 16 vCPUs (AMD EPYC).", "searches for saddles and their ends with a learned potential, and not DFT (66 atoms): 12 s on one shared H100.", "rev-vdW-DF2 force constants of an adsorbate by finite differences in our DFT code (66 atoms): 76 s on 16 vCPUs (AMD EPYC)."]}